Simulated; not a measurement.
{"series": "Guests put into the same voids of amorphous Ti₄₂Si₈N₅₀, in which only the guest changes", "guest": "P", "host": "amorphous Ti₄₂Si₈N₅₀", "what": "One extra P atom, put in turn into each cell's roomiest void and the roomiest that lies 4.5 Å or more from that, and the lowest way that was found out of the place in which it comes to rest. That can be the site of a host atom, which it has pushed away. These are single hops, often uphill or with neighbours moving too, and not a path across the film.", "method": "Plane-wave PAW DFT in our DFT code, in neutral cells at the host's own lattice, with a Gaussian smearing of 0.1 eV and no vibrational terms. r²SCAN relaxed the atoms to about 0.025 eV/Å, and ran climbing-image elastic bands to 0.06, at the one k-point (¼, ¼, ¼) and without the program's default test that a top has only one unstable direction. Its energies are single points with a search for lower electronic states, on a shifted 2×2×2 mesh, with a smooth cutoff centred on 510 eV, and are extrapolated to no smearing. PBEsol and RPBE have the same structures, scaled to the host's volume in that functional, with no relaxation or search of their own, so a very low barrier can come out negative. They start from r²SCAN's state, or for a foreign guest from V to Ni afresh, with a moment on it.", "search": "The learned potential PET-MAD-S 1.6 let the guest fall, up to six times, to any lower state that it found within 2 Å or behind a barrier under 0.3 eV. It then pulled it in up to 16 directions until it rested in a well 2 Å or more away, and relaxed up to six of those paths. r²SCAN ran up to four of the lowest. From r²SCAN's start, another learned potential then made bands to up to 32 points around the guest, and r²SCAN ran up to three of the lowest. Where r²SCAN met a lower start, both searches proposed again from there, for up to six rounds in all. r²SCAN's lowest band from the last start that moves the guest 1.8 Å or more is given, with any that ends in a well preferred. In 1 of the voids a like guest's result pointed to a much lower path or site, so its path, or its whole structure with this guest in its place, was tried too, with more rounds from any lower start. ", "definitions": "The solution energy is the cell's with the guest, less the host's and that of an atom of the guest's element. Where the host relaxed to a lower state once the guest was taken out, that state is the reference (host_settled_by_eV). The barrier is the path's top over its start, and the top over the element is the sum of those two. Any settling of the glass along the path counts in its top and end. An element's reference is its crystal, relaxed in each functional: black P, which swells by over 30% in RPBE. A rate is (kT/h) exp(−barrier/kT), with that prefactor assumed, for a guest that is already at the start. It ignores the hop back, and so is no rate of diffusion. Neighbours lie within 0.45 Å of the sum of the two covalent radii. Charges and volumes are Bader's, and are null where the program warned of unstable basins at or beside the guest, and for Be, whose charges proved erratic. Moments are Hirshfeld's, and in a host that is otherwise no magnet a small one on the cell alone may be an artefact. atoms_near lists those within 3.6 Å of the guest, by their x, y and z from it in Å. band is at the one k-point, and gives each image's distance of the guest from its start in Å, and its energy in eV. Of the other bands, an unfinished one was usually stopped as too high, so its top is no saddle, and one to no well ends under 0.05 eV below its top. band's_warnings are the program's own codes. estimated_change_at_a_relaxed_volume_eV comes from the pressures and the bulk modulus, and isn't included in any value.", "lab_check": "This missed its check. It rests on three loose measurements of Cu's activation energy, with a mark of 25% on average. The last probably includes the energy of solution, and our mean top over the element is 58% under it. We found no value that we could use for amorphous Ta–N, Ta–Si–N, Ti–Si–N, W–N or a carbide. In 32 scored cases in metallic glasses the same barrier was on average 53% off, and too low in all. So these single hops' barriers and rates shouldn't be taken for those of long-range diffusion. No solution energy was checked.", "known_errors": "Sites differ, so in nitrides and carbides a case's mean solution energy has a standard error of about 0.24 eV (34% of its typical size), and its mean barrier one of 0.23 eV (18%). In other hosts those are 0.16 eV (26%) and 0.18 eV (16%). A missed path leaves a barrier too high, and a missed site leaves a solution energy too high and usually its barrier too low. A settling of the glass that no run exposed counts as binding, and leaves a solution energy too low. The later rounds of the search lowered the first round's top by over 0.1 eV in 161 of 791 voids. In 5% of hops the motion across the top is chiefly the host's, so the barrier of the guest's own step may differ. In 15 cases, a search twice as hard from another seed moved 90 solution energies by a mean of 0.24 eV (31% of their mean size): 22 down and 14 up by over 0.1 eV, and at worst by 2.0. It moved 88 barriers by a mean of 0.29 eV (22% of their mean size): 22 down and 24 up by over 0.1 eV, and at worst by 2.5. It moved those 15 cases' mean barriers by a mean of 0.16 eV (12% of their mean size). Going from the one k-point to the mesh moved 1309 barriers of voids and vacancies by a mean of 0.05 eV (5% of their mean size), and a 3×3×3 mesh then moved 16 voids' barriers by a mean of 0.02 eV (1% of their mean size). VASP's r²SCAN, on the same structures, differed from 23 barriers by a mean of 0.005 eV (0.5% of their mean size). The test of a top's order left 13 voids' barriers unchanged, 12 of them in metallic glasses. Three more, in trial cells of nitrides, gave no comparison, as the repeat found a lower start. No larger cell was tried.", "the_host": {"cells": "3 periodic cells with no surface, chosen from four or five for a low energy and no strong Bragg peak, though so small a cell can be partly ordered or demixed. Learned potentials quenched them from the melt (NEP89, under 1 GPa, at about 100 and 400 K/ps; PET-MAD-S 1.6 at about 200 K/ps), with springs to keep hot anions from pairing. The learned PET-MAD-S 1.6 annealed each briefly and kept whichever of 560 or more local disturbances, swaps of unlike atoms among them, lowered it, and r²SCAN relaxed it to about zero stress. Such a glass can still settle further, and a deposited film can be more porous, less pure or crystalline.", "atoms_in_a_cell": {"N": 60, "Si": 10, "Ti": 50}, "in_r²SCAN_without_spin": {"density_g_cm3": 4.37, "one_cell's_rough_bulk_modulus_GPa": 180, "states_at_the_Fermi_level_per_eV_and_atom": 0.34, "mean_Bader_charges_e": {"N": -1.82, "Si": 1.97, "Ti": 1.79}}}, "over_the_voids": {"solution_energy_eV": {"count": 6, "mean": {"PBEsol": -0.33, "RPBE": -0.06}, "r²SCAN's_range": [-1.45], "r²SCAN's_standard_error": 0.36, "methods'_agreement_beyond_0.05_eV": {"on_each_member's_sign": {"agree": 5, "disagree": 1}, "on_each_pair's_order": {"agree": 15, "disagree": 0}}}, "barrier_eV": {"count": 6, "mean": {"r²SCAN": 1.38, "PBEsol": 1.03, "RPBE": 1.18}, "r²SCAN's_range": [2.27], "methods'_agreement_beyond_0.05_eV": {"on_each_member's_sign": {"agree": 6, "disagree": 0}, "on_each_pair's_order": {"agree": 11, "disagree": 1, "too_close_to_tell": 3}}}, "top_over_the_element_eV": {"count": 6, "mean": {"r²SCAN": 1.02, "PBEsol": 0.7, "RPBE": 1.11}, "r²SCAN's_standard_error": 0.25, "methods'_agreement_beyond_0.05_eV": {"on_each_member's_sign": {"agree": 5, "disagree": 1}, "on_each_pair's_order": {"agree": 15, "disagree": 0}}}}, "voids": [{"cell": 1, "took_the_site_of_a_host_atom": "N", "solution_energy_eV": {"r²SCAN": -0.13, "PBEsol": 0.0, "RPBE": 0.18}, "barrier_eV": {"r²SCAN": 1.68, "PBEsol": 1.27, "RPBE": 1.28}, "top_over_the_element_eV": {"r²SCAN": 1.55, "PBEsol": 1.27, "RPBE": 1.46}, "end_over_start_eV": {"r²SCAN": 1.59, "PBEsol": 1.2, "RPBE": 1.2}, "log10_of_the_hop's_rate_per_s": {"100 °C": {"r²SCAN": -9.8, "PBEsol": -4.3, "RPBE": -4.3, "spread": 5.5}, "400 °C": {"r²SCAN": 0.6, "PBEsol": 3.6, "RPBE": 3.6, "spread": 3.0}}, "in_r²SCAN": {"start's_distance_from_the_void_Å": 1.9, "at_the_start": {"neighbours": {"Ti": {"count": 5, "shortest_Å": 2.28, "mean_Å": 2.48}}, "charge_e": -1.24, "volume_Å³": 23.1, "moment_μB": 0.0, "atoms_near": "Ti -0.88 1.92 0.85; Ti 0.25 -1.94 -1.28; Ti 0.91 -1.80 1.52; Ti -2.22 -0.24 -1.26; N -0.85 -2.41 0.73; Ti -1.65 -0.82 1.93; N 0.09 2.88 -1.18; N 1.66 -0.92 -2.48; N 2.10 -0.36 2.29; N 0.83 2.38 1.90; N -2.64 1.66 -0.65; N -1.10 0.41 -3.09; N -2.25 1.08 2.26; N 1.61 -2.97 -0.18; N -1.69 -2.25 -1.93; N -0.22 -1.32 3.15; Si 2.14 1.36 2.30; Ti -1.45 2.29 -2.12; N -3.38 -0.93 0.34"}, "host_atoms_displaced_over_1_Å_at_the_start": {"N": 1}, "rise_in_the_cell's_pressure_on_insertion_GPa": 1.55, "estimated_change_at_a_relaxed_volume_eV": {"solution_energy": -0.05, "barrier": -0.06}, "at_the_top": {"neighbours": {"N": {"count": 1, "shortest_Å": 1.74, "mean_Å": 1.74}, "Ti": {"count": 5, "shortest_Å": 2.38, "mean_Å": 2.55}}, "charge_e": -0.24, "volume_Å³": 18.6, "moment_μB": 0.0, "cell's_moment_μB": 0.5, "atoms_near": "N -0.22 -0.64 1.60; Ti -2.08 -1.05 0.50; Ti 1.15 1.16 -1.82; Ti -1.51 1.79 -0.83; Ti -0.88 1.41 2.02; Si 1.27 -1.45 1.94; N 0.45 2.71 -0.67; N -0.68 1.03 -2.56; Ti 1.62 2.18 0.89; N 2.56 -1.19 0.79; N -2.58 1.11 0.86; N 2.78 1.08 -0.48; Si 3.09 -0.59 -0.80; Ti -2.14 -0.30 -2.51; N 2.23 -0.70 -2.36; N -1.41 -3.03 -0.05"}, "moving_most_across_the_top": "the guest", "at_the_end": {"neighbours": {"N": {"count": 1, "shortest_Å": 1.72, "mean_Å": 1.72}, "Ti": {"count": 5, "shortest_Å": 2.43, "mean_Å": 2.48}}, "charge_e": -0.23, "volume_Å³": 17.6, "moment_μB": 0.0, "cell's_moment_μB": 0.4}, "jump_Å": 3.14, "neighbours_left_behind": 4, "other_atoms_that_moved_over_1_Å": ["N 2.1", "N 1.3"], "band": [[0.0, 0.0], [0.1, 0.19], [0.4, 0.7], [0.9, 1.06], [1.6, 1.09], [1.8, 0.94], [1.9, 1.5], [2.1, 1.58], [2.4, 1.52], [2.8, 1.6], [3.1, 1.54]], "other_bands'_tops_eV": ["1.65", "2.16 (unfinished)", "2.19 (unfinished)", "2.96 (unfinished)"], "moved_with_spin": false, "rise_in_the_cell's_pressure_from_start_to_top_GPa": 0.74}}, {"cell": 1, "solution_energy_eV": {"PBEsol": 1.26, "RPBE": 1.27}, "barrier_eV": {"PBEsol": 0.32, "RPBE": 0.61}, "top_over_the_element_eV": {"PBEsol": 1.58, "RPBE": 1.88}, "end_over_start_eV": {"PBEsol": -0.34, "RPBE": -0.04}, "log10_of_the_hop's_rate_per_s": {"100 °C": {"r²SCAN": 4.4, "PBEsol": 8.6, "RPBE": 4.6, "spread": 4.2}, "400 °C": {"r²SCAN": 8.4, "PBEsol": 10.8, "RPBE": 8.6, "spread": 2.4}}, "in_r²SCAN": {"start's_distance_from_the_void_Å": 1.9, "at_the_start": {"neighbours": {"Si": {"count": 1, "shortest_Å": 2.17, "mean_Å": 2.17}, "Ti": {"count": 4, "shortest_Å": 2.27, "mean_Å": 2.47}}, "charge_e": -1.38, "volume_Å³": 21.1, "moment_μB": 0.0, "atoms_near": "Si -0.71 -0.64 1.95; Ti 0.08 2.22 0.47; Ti 0.27 -2.39 -0.55; Ti -2.11 0.07 -1.28; Ti 2.13 -0.10 1.61; N -0.98 -2.21 1.20; N 2.08 -1.79 0.62; N 2.12 1.77 0.53; N -2.01 1.95 -0.59; N -1.54 -2.03 -1.66; N -0.76 0.65 -2.88; N 0.60 -0.04 3.01; N 1.22 -1.88 -2.14; N -1.15 2.38 2.06; N 0.55 3.20 -1.16; Ti -0.30 -1.19 -3.23"}, "host_atoms_displaced_over_1_Å_at_the_start": {}, "rise_in_the_cell's_pressure_on_insertion_GPa": 2.14, "estimated_change_at_a_relaxed_volume_eV": {"solution_energy": -0.1, "barrier": 0.09}, "at_the_top": {"neighbours": {"Ti": {"count": 5, "shortest_Å": 2.4, "mean_Å": 2.56}}, "charge_e": -1.05, "volume_Å³": 20.9, "moment_μB": 0.0, "cell's_moment_μB": 0.4}, "moving_most_across_the_top": "N, 3.0 Å from the guest", "at_the_end": {"neighbours": {"Ti": {"count": 4, "shortest_Å": 2.43, "mean_Å": 2.57}}, "charge_e": -1.15, "volume_Å³": 22.7, "moment_μB": 0.0, "cell's_moment_μB": 0.2}, "jump_Å": 2.02, "neighbours_left_behind": 4, "other_atoms_that_moved_over_1_Å": ["N 2.1"], "band": [[0.0, 0.0], [0.3, 0.16], [0.9, 0.41], [1.1, 0.57], [1.2, 0.45], [1.5, 0.19], [1.8, -0.07], [2.0, -0.24], [2.0, -0.33]], "other_bands'_tops_eV": ["0.62", "0.70", "1.24 (unfinished)", "1.75 (unfinished)", "1.82 (unfinished)", "1.88 (unfinished)"], "moved_with_spin": false, "rise_in_the_cell's_pressure_from_start_to_top_GPa": -1.51}}, {"cell": 2, "doubts": ["Some of these results are doubtful; see the notes after them."], "barrier_eV": {"PBEsol": 0.3, "RPBE": 0.41}, "end_over_start_eV": {"PBEsol": -0.32, "RPBE": 0.11}, "log10_of_the_hop's_rate_per_s": {"100 °C": {"r²SCAN": 6.2, "PBEsol": 8.8, "RPBE": 7.4, "spread": 2.6}, "400 °C": {"r²SCAN": 9.4, "PBEsol": 10.9, "RPBE": 10.1, "spread": 1.5}}, "in_r²SCAN": {"start's_distance_from_the_void_Å": 1.2, "at_the_start": {"neighbours": {"Si": {"count": 1, "shortest_Å": 2.26, "mean_Å": 2.26}, "Ti": {"count": 3, "shortest_Å": 2.41, "mean_Å": 2.52}}, "charge_e": -1.25, "volume_Å³": 21.9, "moment_μB": 0.0}, "host_atoms_displaced_over_1_Å_at_the_start": {}, "rise_in_the_cell's_pressure_on_insertion_GPa": 0.87, "estimated_change_at_a_relaxed_volume_eV": {"solution_energy": -0.02, "barrier": 0.0}, "at_the_top": {"neighbours": {"Si": {"count": 2, "shortest_Å": 2.32, "mean_Å": 2.46}, "Ti": {"count": 3, "shortest_Å": 2.5, "mean_Å": 2.68}}, "charge_e": -1.09, "volume_Å³": 21.7, "moment_μB": 0.0}, "moving_most_across_the_top": "Ti, 2.9 Å from the guest", "at_the_end": {"neighbours": {"N": {"count": 2, "shortest_Å": 1.68, "mean_Å": 1.69}, "Si": {"count": 1, "shortest_Å": 2.23, "mean_Å": 2.23}, "Ti": {"count": 4, "shortest_Å": 2.58, "mean_Å": 2.75}}, "charge_e": 0.83, "volume_Å³": 14.5, "moment_μB": 0.0}, "jump_Å": 2.5, "neighbours_left_behind": 4, "other_atoms_that_moved_over_1_Å": ["Ti 1.5"], "band": [[0.0, 0.0], [0.2, 0.14], [0.2, 0.49], [0.2, 0.16], [0.2, 0.06], [0.8, 0.19], [1.2, 0.1], [1.2, 0.1], [1.2, 0.34], [1.7, 0.03], [2.5, 0.26]], "band's_warnings": ["neb_end_point"], "other_bands'_tops_eV": ["0.77", "1.36 (unfinished)", "1.51 (unfinished)", "1.59 (unfinished)"], "moved_with_spin": false, "rise_in_the_cell's_pressure_from_start_to_top_GPa": 0.07}, "notes_on_the_results": {"doubts": ["The motion across the top is chiefly that of other atoms, so the barrier of the hopping atom's own step may differ."]}}, {"cell": 2, "doubts": ["Some of these results are doubtful; see the notes after them."], "solution_energy_eV": {"PBEsol": -0.79, "RPBE": -0.56}, "barrier_eV": {"r²SCAN": 1.48, "PBEsol": 1.06, "RPBE": 1.42}, "top_over_the_element_eV": {"PBEsol": 0.27, "RPBE": 0.86}, "end_over_start_eV": {"r²SCAN": 1.06, "PBEsol": 0.59, "RPBE": 1.06}, "log10_of_the_hop's_rate_per_s": {"100 °C": {"r²SCAN": -7.1, "PBEsol": -1.4, "RPBE": -6.2, "spread": 5.7}, "400 °C": {"r²SCAN": 2.0, "PBEsol": 5.2, "RPBE": 2.6, "spread": 3.2}}, "host_settled_by_eV": {"r²SCAN": 1.27}, "in_r²SCAN": {"start's_distance_from_the_void_Å": 0.9, "at_the_start": {"neighbours": {"Si": {"count": 1, "shortest_Å": 2.41, "mean_Å": 2.41}, "Ti": {"count": 4, "shortest_Å": 2.43, "mean_Å": 2.45}}, "charge_e": -1.3, "volume_Å³": 21.7, "moment_μB": 0.0, "atoms_near": "Si 1.08 0.77 -2.01; Ti 1.50 -0.19 1.90; Ti -1.26 0.56 2.02; Ti -1.54 1.78 -0.73; Ti 0.85 -2.24 -0.61; N -1.49 0.49 -2.31; N 0.16 2.77 -0.39; N 2.50 -1.26 0.31; N 0.87 -0.87 -2.62; N -1.04 -2.79 -0.99; N -1.96 -1.26 2.11; Si 3.17 0.29 0.05; N 2.69 1.15 -1.42; N -2.24 2.10 1.18; N 2.67 1.37 1.38; N 0.38 0.93 3.15; Ti -0.27 -2.27 2.46"}, "host_atoms_displaced_over_1_Å_at_the_start": {"N": 2, "Si": 1, "Ti": 3}, "rise_in_the_cell's_pressure_on_insertion_GPa": 1.11, "estimated_change_at_a_relaxed_volume_eV": {"solution_energy": 0.04, "barrier": -0.02}, "at_the_top": {"neighbours": {"N": {"count": 1, "shortest_Å": 1.75, "mean_Å": 1.75}, "Ti": {"count": 4, "shortest_Å": 2.49, "mean_Å": 2.71}}, "charge_e": 0.05, "volume_Å³": 19.2, "moment_μB": 0.0, "atoms_near": "N 0.00 -0.50 1.68; Ti 0.76 1.40 1.92; N 0.97 -2.15 -1.00; Ti 0.34 2.41 -0.83; Ti -0.91 -2.11 -1.50; N 0.52 1.29 -2.43; Ti -1.44 0.99 -2.46; Si -3.03 0.04 -0.38; N -0.15 2.97 1.11; Ti 2.80 -1.39 -0.73; N -1.35 -2.89 0.36; Ti 1.66 -1.56 2.29; N -1.66 2.56 -1.23; N -0.73 -0.91 -3.17; Ti -1.29 -2.38 2.22"}, "moving_most_across_the_top": "the guest", "at_the_end": {"neighbours": {"N": {"count": 1, "shortest_Å": 1.78, "mean_Å": 1.78}, "Si": {"count": 1, "shortest_Å": 2.37, "mean_Å": 2.37}, "Ti": {"count": 4, "shortest_Å": 2.59, "mean_Å": 2.8}}, "charge_e": -0.23, "volume_Å³": 19.9, "moment_μB": 0.0}, "jump_Å": 2.79, "neighbours_left_behind": 3, "other_atoms_that_moved_over_1_Å": [], "band": [[0.0, 0.0], [0.3, 0.11], [0.9, 0.82], [1.0, 0.94], [1.2, 0.99], [1.6, 1.29], [2.1, 1.46], [2.7, 1.17], [2.8, 1.07]], "other_bands'_tops_eV": ["1.46", "1.49 (to no well)", "2.90 (unfinished)"], "moved_with_spin": false, "rise_in_the_cell's_pressure_from_start_to_top_GPa": -0.86}, "notes_on_the_results": {"doubts": ["The host settled by 1.3 eV around this guest, so its cell is no longer quite the one that other guests met."]}}, {"cell": 3, "took_the_site_of_a_host_atom": "N", "solution_energy_eV": {"r²SCAN": -1.45, "PBEsol": -1.41, "RPBE": -0.96}, "barrier_eV": {"r²SCAN": 2.27, "PBEsol": 1.88, "RPBE": 1.98}, "top_over_the_element_eV": {"PBEsol": 0.47, "RPBE": 1.02}, "end_over_start_eV": {"r²SCAN": 1.34, "PBEsol": 1.08, "RPBE": 1.1}, "log10_of_the_hop's_rate_per_s": {"100 °C": {"r²SCAN": -17.7, "PBEsol": -12.6, "RPBE": -13.9, "spread": 5.1}, "400 °C": {"r²SCAN": -3.8, "PBEsol": -1.0, "RPBE": -1.7, "spread": 2.8}}, "in_r²SCAN": {"start's_distance_from_the_void_Å": 1.7, "at_the_start": {"neighbours": {"Ti": {"count": 6, "shortest_Å": 2.41, "mean_Å": 2.67}}, "charge_e": -1.46, "volume_Å³": 24.9, "moment_μB": 0.0, "atoms_near": "Ti 0.84 1.89 1.23; Ti -1.07 -1.16 -1.92; Ti 2.41 0.29 -0.78; Ti -0.30 1.94 -1.80; Ti 0.71 -2.84 -0.31; N -1.41 -0.81 2.50; Ti -1.44 -2.27 1.29; N 0.73 -1.99 -2.22; N -1.30 -2.74 -0.62; Ti 1.99 -1.46 1.92; N 1.34 0.16 2.88; N 1.72 1.65 -2.11; N -1.21 2.16 2.20; N 0.35 -2.76 1.87; N 2.82 1.74 0.63; N 2.61 -2.18 -0.03; N 0.50 3.36 -0.34; N -0.89 0.55 -3.29; Si -1.52 0.76 3.14; Ti 1.21 0.08 -3.36"}, "host_atoms_displaced_over_1_Å_at_the_start": {"N": 1}, "rise_in_the_cell's_pressure_on_insertion_GPa": 0.96, "estimated_change_at_a_relaxed_volume_eV": {"solution_energy": -0.03, "barrier": -0.02}, "at_the_top": {"neighbours": {"Ti": {"count": 6, "shortest_Å": 2.37, "mean_Å": 2.68}}, "charge_e": -1.5, "volume_Å³": 25.5, "moment_μB": 0.0, "cell's_moment_μB": 0.0, "atoms_near": "Ti 1.76 0.74 -1.40; Ti -1.94 -1.53 0.42; N -2.34 0.35 0.98; Ti 0.56 2.44 0.74; Ti 0.89 -2.27 -1.29; Ti -1.06 -0.56 -2.54; N -1.26 -2.23 -1.42; Ti -1.30 1.02 2.52; N 0.82 0.84 2.78; N 1.07 -0.75 -2.81; Ti -2.43 2.09 -0.04; N 2.50 2.04 0.15; Ti 2.72 0.57 1.75; N -1.27 2.87 1.62; Ti -0.18 2.71 -2.28"}, "moving_most_across_the_top": "the guest", "at_the_end": {"neighbours": {"Ti": {"count": 6, "shortest_Å": 2.38, "mean_Å": 2.49}}, "charge_e": -1.59, "volume_Å³": 23.5, "moment_μB": 0.0}, "jump_Å": 3.45, "neighbours_left_behind": 5, "other_atoms_that_moved_over_1_Å": ["N 3.3"], "band": [[0.0, 0.0], [0.0, 1.15], [0.0, 1.14], [0.0, 1.61], [0.1, 1.46], [0.4, 1.26], [0.5, 1.2], [1.5, 1.84], [2.4, 2.29], [3.1, 1.7], [3.5, 1.33]], "other_bands'_tops_eV": ["2.29", "3.78", "3.79", "4.26 (unfinished)", "5.40 (unfinished)"], "moved_with_spin": false, "rise_in_the_cell's_pressure_from_start_to_top_GPa": 0.29}}, {"cell": 3, "solution_energy_eV": {"r²SCAN": -0.5, "PBEsol": -0.58, "RPBE": -0.2}, "barrier_eV": {"r²SCAN": 1.71, "PBEsol": 1.32, "RPBE": 1.37}, "top_over_the_element_eV": {"r²SCAN": 1.21, "PBEsol": 0.75, "RPBE": 1.18}, "end_over_start_eV": {"r²SCAN": 0.9, "PBEsol": 0.74, "RPBE": 0.79}, "log10_of_the_hop's_rate_per_s": {"100 °C": {"r²SCAN": -10.2, "PBEsol": -4.9, "RPBE": -5.6, "spread": 5.3}, "400 °C": {"r²SCAN": 0.4, "PBEsol": 3.3, "RPBE": 2.9, "spread": 2.9}}, "in_r²SCAN": {"start's_distance_from_the_void_Å": 0.8, "at_the_start": {"neighbours": {"Ti": {"count": 5, "shortest_Å": 2.4, "mean_Å": 2.51}}, "charge_e": -1.29, "volume_Å³": 20.8, "moment_μB": 0.0, "atoms_near": "Ti -2.35 -0.09 0.48; Ti -0.19 -2.09 1.24; Ti 1.88 -1.30 -0.87; Ti 1.91 1.60 0.16; N 2.56 -0.09 0.71; Ti -0.98 -1.76 -1.89; N 0.21 2.74 0.40; Si 1.35 0.77 -2.46; N -2.51 -0.68 -1.39; N 0.58 -0.82 -2.80; N 0.48 -1.03 2.82; Si -1.43 2.62 0.97; N -1.97 1.30 2.08; Ti -0.39 0.68 3.12; N -2.27 -1.88 1.47; N 1.71 -2.74 0.71; N -2.49 2.18 -0.37; Ti 2.43 -1.31 2.21; Ti -2.48 1.11 -2.27; N 0.55 2.34 -2.63"}, "host_atoms_displaced_over_1_Å_at_the_start": {}, "rise_in_the_cell's_pressure_on_insertion_GPa": 0.94, "estimated_change_at_a_relaxed_volume_eV": {"solution_energy": -0.02, "barrier": 0.0}, "at_the_top": {"neighbours": {"N": {"count": 1, "shortest_Å": 1.73, "mean_Å": 1.73}, "Si": {"count": 1, "shortest_Å": 2.32, "mean_Å": 2.32}, "Ti": {"count": 5, "shortest_Å": 2.6, "mean_Å": 2.83}}, "charge_e": -0.28, "volume_Å³": 19.1, "moment_μB": 0.0, "cell's_moment_μB": 0.4, "atoms_near": "N 0.35 1.16 1.25; Si 1.43 -0.63 -1.70; Ti -2.24 -0.22 -1.31; N -2.35 0.90 0.68; Ti 2.42 0.43 1.06; Si -1.25 1.34 2.01; Ti -2.16 -1.35 1.37; N 0.36 0.11 -2.87; Ti 0.86 2.84 0.00; N 0.95 -2.34 -1.57; Ti -0.48 1.97 -2.25; N -2.20 -2.06 -0.43; N 2.62 -1.36 1.53; N -1.73 -0.03 3.03; Ti -0.78 -3.27 -0.98; Ti 2.23 -2.73 0.01"}, "moving_most_across_the_top": "the guest", "at_the_end": {"neighbours": {"N": {"count": 1, "shortest_Å": 1.8, "mean_Å": 1.8}, "Si": {"count": 1, "shortest_Å": 2.2, "mean_Å": 2.2}, "Ti": {"count": 4, "shortest_Å": 2.47, "mean_Å": 2.61}}, "charge_e": -0.67, "volume_Å³": 19.4, "moment_μB": 0.0}, "jump_Å": 3.04, "neighbours_left_behind": 5, "other_atoms_that_moved_over_1_Å": ["N 1.8"], "band": [[0.0, 0.0], [0.0, 0.25], [0.2, 0.45], [0.6, 1.21], [1.0, 1.25], [1.7, 1.67], [2.4, 0.88], [2.5, 1.26], [2.6, 0.87], [3.0, 0.92], [3.0, 0.81]], "other_bands'_tops_eV": ["1.95", "1.97", "1.95 (unfinished)", "2.70 (unfinished)"], "moved_with_spin": false, "rise_in_the_cell's_pressure_from_start_to_top_GPa": 0.07}}], "run_times": ["a search for paths on the learned potential PET-MAD-S 1.6 (121 atoms): 7,434 s on 16 vCPUs (AMD EPYC).", "r²SCAN relaxations and elastic bands in our DFT code, for a guest in a void, 16 runs (121 atoms): 24 to 91 s each on one H100.", "searches for saddles and their ends with a learned potential, and not DFT, 7 runs (121 atoms): 32 to 149 s each on one shared H100.", "searches for lower electronic states, and single points in r²SCAN, PBEsol and RPBE, in our DFT code, 8 runs (120 to 121 atoms): 33 to 138 s each on one H100.", "a search for paths on the learned potential PET-MAD-S 1.6 (121 atoms): 1,362 s on 4 vCPUs (Intel Xeon).", "r²SCAN relaxation of an element's crystal in our DFT code (4 atoms): 27 s on 8 vCPUs (AMD EPYC).", "PBEsol relaxation of an element's crystal in our DFT code (4 atoms): 21 s on 8 vCPUs (AMD EPYC).", "RPBE relaxation of an element's crystal in our DFT code (4 atoms): 36 s on 8 vCPUs (AMD EPYC).", "searches for lower electronic states, and single points in r²SCAN, PBEsol and RPBE, in our DFT code, 2 runs (120 atoms): 40 to 43 s each on one H200."]}